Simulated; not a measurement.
{"formula": "Sc2Se2S", "space_group": "C2/m", "property": "Seebeck coefficient against doping and temperature", "of": {"carriers": "electrons"}, "method": {"name": "Boltzmann equation at a constant relaxation time, on HSE06's bands with spin–orbit coupling, as our own script fitted them to its levels and r²SCAN's", "program": "The DFT code and BoltzTraP2 26.3.1", "known_error": "In our tests on 16 doped crystals with gaps under 1 eV in r²SCAN, it missed 66 measured coefficients by 20 μV/K in the median, and nine in ten by under 70."}, "notes": ["BoltzTraP2 interpolated the bands from 475 k-points that symmetry leaves distinct, and misses further points near the edges by about 1 meV.", "Each mass is that of one parabolic band with as many electrons and the same conductivity or Seebeck coefficient.", "The values without an axis are for grains of all orientations side by side. In so low a symmetry the axes are the conductivity's principal ones, which are found anew at each doping and temperature.", "While one sign of carrier conducts, the coefficient depends on how the relaxation time changes with energy, and not on its length. The second set of values has scattering in proportion to the density of states, which in doped crystals missed measurements by more, nearly always falling short, and sometimes had the wrong sign.", "The highest power factor is sought among the dopings of 10¹⁷ to 10²¹ per cm³ that give the coefficient the carriers' own sign, and leave the Fermi level within 0.5 eV of the gap.", "Doping only moves the Fermi level in the static crystal's bands, which is crude at 10²¹ per cm³. Phonon drag and polarons are left out, and whether the crystal can be so doped or so heated isn't calculated."], "caution": "Some of these results are doubtful; see the notes after them.", "values": {"net_doping_per_cm3": [1e+18, 1e+19, 1e+20, 1e+21], "seebeck_coefficient_microvolt_per_K": {"300 K": [-511, -316, -138, -32], "600 K": [-600, -403, -212, -65], "900 K": [-651, -454, -259, -95]}, "seebeck_coefficient_with_scattering_by_density_of_states_microvolt_per_K": {"300 K": [-449, -257, -98, -17], "600 K": [-546, -350, -164, -34], "900 K": [-599, -402, -210, -54]}, "seebeck_coefficient_by_axis_microvolt_per_K": {"best conducting": {"300 K": [-503, -308, -135, -34], "600 K": [-598, -401, -212, -69], "900 K": [-652, -454, -261, -99]}, "second": {"300 K": [-518, -322, -141, -31], "600 K": [-606, -408, -216, -60], "900 K": [-654, -456, -261, -89]}, "third": {"300 K": [-515, -318, -137, -31], "600 K": [-597, -400, -207, -64], "900 K": [-647, -449, -255, -96]}}, "conductivity_over_relaxation_time_1e18_per_ohm_m_s": {"300 K": [0.065, 0.65, 6.4, 49], "600 K": [0.061, 0.61, 5.9, 48], "900 K": [0.056, 0.56, 5.5, 46]}, "conductivity_over_relaxation_time_by_axis_1e18_per_ohm_m_s": {"best conducting": {"300 K": [0.076, 0.75, 7.1, 56], "600 K": [0.068, 0.68, 6.6, 55], "900 K": [0.063, 0.63, 6.1, 53]}, "second": {"300 K": [0.062, 0.62, 6.3, 52], "600 K": [0.061, 0.61, 6.0, 50], "900 K": [0.058, 0.58, 5.7, 47]}, "third": {"300 K": [0.057, 0.57, 5.7, 39], "600 K": [0.053, 0.53, 5.2, 39], "900 K": [0.049, 0.48, 4.7, 38]}}, "undoped_seebeck_coefficient_microvolt_per_K": {"900 K": -128}, "undoped_seebeck_coefficient_with_scattering_by_density_of_states_microvolt_per_K": {"900 K": 176}, "undoped_seebeck_coefficient_by_axis_microvolt_per_K": {"best conducting": {"900 K": -183}, "second": {"900 K": -151}, "third": {"900 K": -41}}, "undoped_conductivity_over_relaxation_time_1e18_per_ohm_m_s": {"900 K": 0.0013}, "undoped_conductivity_over_relaxation_time_by_axis_1e18_per_ohm_m_s": {"best conducting": {"900 K": 0.0014}, "second": {"900 K": 0.0014}, "third": {"900 K": 0.0012}}, "undoped_carriers_of_each_sign_per_cm3": {"900 K": 1.3e+16}, "fermi_level_above_the_conduction_band_bottom_eV": {"300 K": [-0.08, -0.02, 0.06, 0.29], "600 K": [-0.23, -0.11, 0.03, 0.28], "900 K": [-0.4, -0.22, -0.03, 0.26]}, "conductivity_mass_in_electron_masses": {"300 K": [0.43, 0.44, 0.44, 0.57], "600 K": [0.46, 0.46, 0.47, 0.59], "900 K": [0.5, 0.5, 0.51, 0.61]}, "seebeck_mass_in_electron_masses": {"300 K": [1.1, 1.2, 1.2, 1.1], "600 K": [1.1, 1.1, 1.1, 1.1], "900 K": [1.1, 1.1, 1.1, 1.1]}, "highest_power_factor_over_relaxation_time_1e10_W_per_m_K2_s": {"300 K": 12, "600 K": 29, "900 K": 48}, "doping_at_that_power_factor_per_cm3": {"300 K": 1e+20, "600 K": 2e+20, "900 K": 4e+20}, "seebeck_coefficient_at_that_power_factor_microvolt_per_K": {"300 K": -138, "600 K": -151, "900 K": -155}, "gap_of_these_bands_eV": 1.41}, "structure": {"cell": {"a": 6.524, "b": 11.458, "c": 6.487, "beta": 107.19}, "sites": [["Sc", "2a", 0, 0, 0], ["Sc", "2d", 0, 0.5, 0.5], ["Sc", "4g", 0, 0.3376, 0], ["Se", "8j", 0.2422, 0.164, 0.252], ["S", "4i", 0.2746, 0, 0.7685]], "relaxed_in": "r²SCAN", "starting_structure": "a calculated one, made by putting other elements into a structure from the Materials Project or the Crystallography Open Database and relaxing it with the learned potential PET-OMat"}, "ground_state": {"method": "r²SCAN", "program": "dft", "energy_above_hull_meV_per_atom": 8, "magnetic_order": "none"}, "notes_on_the_results": {"notes": ["The bands are r²SCAN's, corrected by a fit to HSE06's own levels at 40 k-points. Near the edges the fit misses a point that is left out of it by about 3 meV, on average.", "The bands have a gap of 1.41 eV, against a gap of 0.91 eV in r²SCAN with spin–orbit coupling.", "Within 0.3 eV of their bottom, the conduction bands have minima at the zone-boundary point k = (0.5, 0.5, −0.5) (2 valleys) and at the zone-boundary point k = (0, 1, 0) (one valley, 0.02 eV higher). Here k is in the reciprocal axes of the conventional cell. Valleys with a barrier of under 15 meV between them count as one.", "The undoped values hang on the gap, and the coefficient above all on the assumption that electrons and holes have the same relaxation time. At 900 K the two sets disagree even in its sign, so the bands alone don't settle it. At 900 K they hold only for a perfect crystal, since a real one's defects can outnumber so few carriers. At 300 and 600 K the gap is too wide for the sums to give them.", "The remaining notes are on the crystal's structure and ground state.", "At its size, the gap in r²SCAN is typically 20 to 40% too narrow, by our tests, and can be under half the real one."]}, "run_times": {"this_property": ["r²SCAN+SOC single point with band energies, 7 runs (10 atoms, 36 k-points): from 9 s (bands at 10 k-points) to 41 s (bands at 107 k-points) on 16 vCPUs (AMD EPYC), summing to 2.8 min.", "Gaussian-process model of a hybrid's correction to the bands, 3 runs: 1 s each on 4 vCPUs (AMD EPYC), summing to 3 s.", "HSE06+SOC single point with band energies, 2 runs (10 atoms, 3×3×3 k-mesh, light settings): 2.1 min (bands at 12 k-points) and 2.6 min (bands at 18 k-points) on 16 vCPUs (AMD EPYC).", "BoltzTraP2, band interpolation and Boltzmann transport (10 atoms, 6 bands, 475 irreducible k-points): 5 s on 4 vCPUs (AMD EPYC).", "BoltzTraP2, band interpolation and search for valleys (10 atoms, 6 bands, 475 irreducible k-points): 3 s on 4 vCPUs (AMD EPYC).", "Together these used 2.0 vCPU-hours."]}}